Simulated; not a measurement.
{"formula": "LiAlSi2O6·H2O", "space_group": "P1", "property": "quasiparticle band gap", "method": {"name": "G₀W₀ from r²SCAN, without phonons or spin–orbit coupling", "program": "dft", "known_error": "In our tests on 11 crystals to which it gave over 7 eV, G₀W₀ from r²SCAN missed the measured band gap by 0.45 eV on average and by up to 0.9, and was too wide in all five oxides and too narrow in three of four fluorides."}, "notes": ["Excitons absorb light below this gap: by some tens of meV in a covalent semiconductor, by up to several tenths of an eV in an oxide, and by 1 to 4 eV where molecular ions or separate groups, such as NO₂⁻ or VO₄³⁻, hold them.", "The DFT code gives the quasiparticle levels, and our own scripts extrapolate them in plane waves and k-points and interpolate them onto a denser mesh of k-points.", "Coordinates of k are in the reciprocal axes of the conventional cell."], "caution": "Some of these results are doubtful; see the notes after them.", "values": {"band_gap_eV": 8.8, "gap_type": "indirect, but nearly direct", "valence_top_at": "zone-boundary point k = (0, 0.5, −0.5)", "conduction_bottom_at": "Γ", "least_direct_gap_eV": 8.81, "least_direct_gap_at": "Γ", "numerical_error_eV": 0.1, "quasiparticle_weight_at_valence_top": 0.82, "quasiparticle_weight_at_conduction_bottom": 0.88, "gap_between_the_same_states_in_r²SCAN_eV": 5.65, "gap_between_the_same_states_with_bare_exchange_eV": 15.2}, "structure": {"cell": {"a": 4.932, "b": 7.627, "c": 8.593, "alpha": 114.5, "beta": 90.02, "gamma": 90.13}, "sites": [["Li", "1a", 0, 0, 0], ["Li", "1a", 0.4977, 0.7185, 0.386], ["Al", "1a", 0.0086, 0.9348, 0.3195], ["Al", "1a", 0.496, 0.9648, 0.7994], ["H", "1a", 0.2962, 0.3791, 0.217], ["H", "1a", 0.4366, 0.3867, 0.379], ["H", "1a", 0.7936, 0.3356, 0.1704], ["H", "1a", 0.9391, 0.33, 0.0103], ["Si", "1a", 0.4286, 0.3851, 0.8073], ["Si", "1a", 0.5089, 0.8082, 0.0793], ["Si", "1a", 0.9305, 0.3687, 0.5957], ["Si", "1a", 0.9962, 0.7742, 0.5921], ["O", "1a", 0.0319, 0.1793, 0.4408], ["O", "1a", 0.1127, 0.4141, 0.7668], ["O", "1a", 0.3173, 0.8252, 0.6113], ["O", "1a", 0.3307, 0.8384, 0.2468], ["O", "1a", 0.3727, 0.9137, 0.9687], ["O", "1a", 0.457, 0.43, 0.2885], ["O", "1a", 0.4536, 0.2076, 0.858], ["O", "1a", 0.5337, 0.5772, 0.9658], ["O", "1a", 0.612, 0.3544, 0.64], ["O", "1a", 0.8112, 0.8936, 0.1378], ["O", "1a", 0.8403, 0.9011, 0.7698], ["O", "1a", 0.869, 0.8131, 0.4351], ["O", "1a", 0.9568, 0.2873, 0.1012], ["O", "1a", 0.9549, 0.5461, 0.54]], "relaxed_in": "r²SCAN", "starting_structure": "a measured one from the Crystallography Open Database"}, "ground_state": {"method": "r²SCAN", "program": "dft", "energy_above_hull_meV_per_atom": 2, "band_gap_eV": 5.65, "magnetic_order": "none"}, "notes_on_the_results": {"notes": ["Those differ slightly, which adds to the error of any difference between the runs, and can by itself fail a check.", "Other k-points, in another valley or along a flat band, lie so near an edge in energy that whether the gap is direct is too close to tell. Taken at face value, the valence band is 0.02 eV lower at Γ than at the zone-boundary point k = (0, 0.5, −0.5).", "On 24 k-points, with the screening and the empty bands cut off at 100 eV, G₀W₀'s gap is an unconverged 8.11 eV. Extrapolating the mesh, from 12 and 24 points, changes that by −0.01 eV. Extrapolating the basis, by runs with harder PAW files and cutoffs of up to 260 eV on a coarser mesh, and by a remainder that is fitted to higher cutoffs in small cells, changes it by +0.69 eV. An edge lies between the mesh's points, where the correction is interpolated. The numerical error is about ±0.10 eV, mostly from the basis.", "Leaving out phonons usually makes so wide a gap wider than the real one, but G₀W₀ itself can fall short here, and the two errors then partly cancel: against measured gaps with the phonons' narrowing removed, G₀W₀ from r²SCAN was 0.3 eV too narrow in MgO and 0.9 in LiF.", "The remaining notes are on the crystal's structure and ground state.", "Learned potentials relaxed some other structures of this formula and put them higher, and DFT didn't calculate them, so one may still be lower."]}, "run_times": {"this_property": ["G₀W₀@r²SCAN quasiparticle energies with their ground state, 2 runs (26 atoms, 726 bands, 100 eV screening cutoff): 60 s (12 k-points) and 2.1 min (24 k-points) on 16 vCPUs (Intel Xeon).", "G₀W₀@r²SCAN quasiparticle energies with their ground state (26 atoms, 2 k-points, 726 bands, 100 eV screening cutoff): 26 s on 4 vCPUs (Intel Xeon).", "G₀W₀@r²SCAN quasiparticle energies with their ground state, 2 runs (26 atoms, 2 k-points): 3.4 min (785 bands, 105 eV screening cutoff) and 7.4 min (1,481 bands, 165 eV screening cutoff) on 4 vCPUs (Intel Xeon).", "G₀W₀@r²SCAN quasiparticle energies with their ground state (26 atoms, 2 k-points, 2,866 bands, 260 eV screening cutoff): 10 min on 16 vCPUs (Intel Xeon).", "r²SCAN single point with band energies (26 atoms, 36 k-points, bands at 14 k-points): 17 s on 16 vCPUs (Intel Xeon).", "Together these used 4.3 vCPU-hours."]}}